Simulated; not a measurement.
{"formula": "V2MoTe2Se4", "space_group": "P3m1", "property": "magnetic ground state among collinear orders", "method": {"name": "r²SCAN+rVV10", "program": "dft", "known_error": "On metals of V to Ni other than oxides and halides in our tests, it told rightly whether a magnet has a net moment or is an antiferromagnet in 82 of 96, made strong magnets' net moments 14% too large on average, and gave moments to 13 of 22 that have no magnetic order. Its competing phases and elements may have used any of our builds. Put on one zero, their energies agreed within 0.13 meV per atom in nine of ten, but about one magnetic run in fifty ended in another state."}, "notes": ["The moments are spins alone, and a site's is that within a sphere whose radius is about 0.4 of its atom's shortest bond.", "A label such as V1 counts that element's sites, in the structure's order.", "The values with spin–orbit coupling rest on a further run, with no atom moved and the spins started along c. All the others leave it out.", "The polarisation is averaged over about 0.1 eV, and is negative since it favours the spin of the negative moments.", "Moments that are too large can reverse the polarisation's sign, as they do in iron.", "In our tests, without rVV10, r²SCAN made most magnetic metals' net moments too large, a few by over half. A weak moment can be several times too large, and even a large one may not be real.", "Without a U, r²SCAN+rVV10 can turn an insulating sulfide or selenide with moments into a metal, as r²SCAN did GaV₄S₈ in our tests, though most such metals had no gap in HSE06 either."], "caution": "Some of these results are doubtful; see the notes after them.", "values": {"magnetic_order": "ferrimagnetic", "kind_of_order_is_decided_in_this_method": false, "net_moment_μB_per_formula_unit": 0.01, "magnetisation_T": 0.0, "site_moments_μB": {"V1": 1.11, "V2": -1.11, "Se1": 0.11, "Se2": 0.11, "Se3": -0.11, "Se4": -0.11}, "spin_polarisation_at_fermi_level_percent": -3, "with_spin_orbit": {"sizes_of_spin_moments_μB": {"V": 1.11}}, "without_it_on_the_same_k_points": {"sizes_of_spin_moments_μB": {"V": 1.11}}, "list_of_orders": [{"order": "the ground state's order (spins opposed in none of the V1–V1 pairs at 3.41 Å, none of the V2–V2 pairs at 3.41 Å, all of the V1–V2 pairs at 6.66 Å and all at 14.32 Å)", "energy_meV_per_magnetic_atom": -1.1}, {"order": "spins opposed in none of the V1–V1 pairs at 3.41 Å, none of the V2–V2 pairs at 3.41 Å, all of the V1–V2 pairs at 6.66 Å and none at 14.32 Å", "energy_meV_per_magnetic_atom": -1.1}, {"order": "spins opposed in none of the V1–V1 pairs at 3.41 Å, none of the V2–V2 pairs at 3.41 Å, none of the V1–V2 pairs at 6.66 Å and all at 14.32 Å", "energy_meV_per_magnetic_atom": 0.0}, {"order": "parallel spins", "energy_meV_per_magnetic_atom": 0}]}, "structure": {"cell": {"a": 3.407, "c": 20.545}, "sites": [["V", "1a", 0, 0, 0], ["V", "1b", "1/3", "2/3", 0.3097], ["Mo", "1a", 0, 0, 0.6396], ["Te", "1b", "1/3", "2/3", 0.5495], ["Te", "1b", "1/3", "2/3", 0.7296], ["Se", "1a", 0, 0, 0.2336], ["Se", "1a", 0, 0, 0.3858], ["Se", "1b", "1/3", "2/3", 0.0762], ["Se", "1b", "1/3", "2/3", 0.9239]], "relaxed_in": "r²SCAN+rVV10", "starting_structure": "a calculated one from the Alexandria database"}, "ground_state": {"method": "r²SCAN+rVV10", "program": "dft", "energy_above_hull_meV_per_atom": 111}, "notes_on_the_results": {"notes": ["By their coarse meshes of k-points, the list's energies can be several meV off.", "The magnetic order is undecided, since the lowest states are too close to rank with confidence. One of them has a net moment of 2.0 μB per formula unit, and the values are for another. Its opposed V moments are equal, as in an antiferromagnet, and it counts as ferrimagnetic only because no symmetry relates their sites. Spins are parallel out to 5.90 Å, and opposed in all of the V1–V2 pairs at 6.66 Å and in none of the V1–V1 pairs at 6.81 Å.", "This is the lowest state found from 18 collinear starts. The list's distances and energies, per V, are from rougher runs with fewer k-points, on the structure relaxed from parallel spins. With the full k-points, and relaxed only where that promised a gain, this state lies 1.1 meV per V below parallel spins. Relaxing this order promised next to no gain, so its structure is the one to which the parallel start relaxed. The list leaves out further states, from +51 up."]}}